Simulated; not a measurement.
{"formula": "ZrTeSeS", "space_group": "P2_1/m", "property": "lattice thermal conductivity", "of": {"temperature_K": 300}, "method": {"name": "the phonons' Boltzmann equation with three-phonon, four-phonon and isotope scattering but none by electrons, and wave-like tunnelling between branches, on forces from r²SCAN+rVV10", "program": "The DFT code, phono3py 4.13 and FourPhonon 1.3, with our own scripts for the force constants", "known_error": "In our test of r²SCAN+rVV10 near 300 K on 14 crystals of layers or chains, and none of molecules, it was typically a factor of 1.4 from the measured value, and mostly too high. None of those was a metal or a magnet, or held hydrogen."}, "notes": ["Te and Se are ordered here on sites with like surroundings, over which a real sample may mix them at random. The conductivity is the ordered model's. Scattering by disorder is left out, so the disordered alloy's may be several times lower, above all where it mixes unlike masses.", "The conductivity is a mean over directions, for the perfect lattice as it is at 0 K, whether or not that survives to this temperature.", "The force constants were fitted to the forces in 178 randomly displaced supercells, without the long-range forces of Born charges, which need a gap.", "Across weak bonds the value is the least sure: in three layered crystals, other random supercells moved it by 11 to 24%, and the ratio of the best direction to the worst by up to 37%.", "The strongest bonds set the cubic forces' share, which says little of a loosely held atom.", "The carriers' medians are weighted by the heat that each mode carries, and that of the free path needn't be the product of the other two. These medians follow whichever modes still carry the heat, so more scattering can raise them.", "The carriers' speed along a direction is only its part that way, and the figures that name no direction are of the mean.", "Branches are counted from the lowest at each wavevector.", "The phonons' mesh has 1,309 wavevectors, and a listed mode's share of the heat is that of all its equivalent wavevectors together. The modes nearest Γ also stand for the longer waves that the mesh misses, so their shares, and those of the lowest frequencies, depend on the mesh.", "Tunnelling between branches is in the conductivity, and is left out of the shares of the heat and of the medians.", "The heat capacity and the diffusivity too are the vibrations' alone.", "The supercells' electrons are smeared by 0.2 eV, which weakens any anomaly that comes from the Fermi surface.", "Wavevectors q are in the reciprocal axes of the conventional cell.", "The values leave out spin–orbit coupling."], "caution": "Some of these results are doubtful; see the notes after them.", "structure": {"cell": {"a": 5.348, "b": 3.793, "c": 10.307, "beta": 110.14}, "sites": [["Zr", "2e", 0.1514, 0.25, 0.3605], ["Te", "2e", 0.2103, 0.25, 0.8473], ["Se", "2e", 0.7045, 0.25, 0.7935], ["S", "2e", 0.725, 0.25, 0.455]], "relaxed_in": "r²SCAN+rVV10", "starting_structure": "a calculated one from the Open Quantum Materials Database"}, "values": {"conductivity_W_per_m_K": 4.1, "conductivity_by_axis_W_per_m_K": {"a": 4.7, "b": 6.9, "c": 1.3}, "principal_conductivities_W_per_m_K": [0.79, 4.7, 6.9], "isotopically_pure_conductivity_W_per_m_K": 4.2, "conductivity_in_100_nm_grains_W_per_m_K": 2.7, "conductivity_by_axis_within_one_100_nm_grain_W_per_m_K": {"a": 3.3, "b": 4.6, "c": 0.73}, "frequency_below_which_heat_is_carried_in_100_nm_grains_cm-1": {"50%": 53, "90%": 119}, "percent_of_heat_by_the_lowest_three_branches_in_100_nm_grains": 66, "lattice_thermal_diffusivity_mm2_per_s": 2.6, "isochoric_heat_capacity_MJ_per_m3_K": 1.58, "heat_carriers": {"median_free_path_nm": 41, "median_speed_km_per_s": 2.1, "median_lifetime_ps": 17, "percent_of_heat_capacity_that_carries_half_the_heat": 1.5}, "heat_carriers_along_the_best_direction": {"median_speed_km_per_s": 1.9, "median_lifetime_ps": 16, "percent_of_heat_capacity_that_carries_half_the_heat": 1.0}, "heat_carriers_along_the_worst_direction": {"median_speed_km_per_s": 1.5, "median_lifetime_ps": 78, "percent_of_heat_capacity_that_carries_half_the_heat": 0.05}, "frequency_below_which_heat_is_carried_cm-1": {"50%": 40, "90%": 98}, "percent_of_heat_by_frequency_cm-1": {"0 to 20": 14, "20 to 40": 36, "40 to 60": 21, "60 to 80": 13, "80 to 100": 6, "100 to 120": 3, "120 to 140": 1, "140 to 160": 0, "160 to 180": 0, "over 180": 5}, "percent_of_heat_by_branch": {"1": 25, "2": 26, "3": 24, "4": 8, "5": 3, "6": 2, "7 to 24": 12}, "modes_that_carry_the_most_heat": [{"branch": 3, "at": "q = (0, 1/17, 0)", "equivalent_wavevectors": 2, "frequency_cm-1": 24, "speed_km_per_s": 4.5, "lifetime_ps": 140, "percent_of_heat": 4.4}, {"branch": 3, "at": "q = (0, 1/17, 1/7)", "equivalent_wavevectors": 4, "frequency_cm-1": 26, "speed_km_per_s": 4.1, "lifetime_ps": 62, "percent_of_heat": 2.7}, {"branch": 2, "at": "q = (1/11, 0, −1/11)", "equivalent_wavevectors": 2, "frequency_cm-1": 12, "speed_km_per_s": 2.1, "lifetime_ps": 250, "percent_of_heat": 1.8}, {"branch": 3, "at": "q = (0, 0, 1/7)", "equivalent_wavevectors": 2, "frequency_cm-1": 14, "speed_km_per_s": 2.7, "lifetime_ps": 170, "percent_of_heat": 1.8}, {"branch": 2, "at": "q = (0, 1/17, 0)", "equivalent_wavevectors": 2, "frequency_cm-1": 10, "speed_km_per_s": 2.1, "lifetime_ps": 250, "percent_of_heat": 1.7}, {"branch": 3, "at": "q = (1/11, 1/17, −1/11)", "equivalent_wavevectors": 4, "frequency_cm-1": 32, "speed_km_per_s": 4.1, "lifetime_ps": 26, "percent_of_heat": 1.2}, {"branch": 1, "at": "q = (0, 1/17, 1/7)", "equivalent_wavevectors": 4, "frequency_cm-1": 11, "speed_km_per_s": 1.8, "lifetime_ps": 130, "percent_of_heat": 1.1}, {"branch": 3, "at": "q = (1/11, 1/17, 4/77)", "equivalent_wavevectors": 4, "frequency_cm-1": 33, "speed_km_per_s": 4.0, "lifetime_ps": 23, "percent_of_heat": 0.9}], "heat_capacity_weighted_anharmonic_linewidth_percent_of_frequency": 2.2, "cubic_forces_at_classical_thermal_displacements_percent_of_harmonic": 18, "four_phonon_percent_of_heat_carrying_phonons_scattering": 4, "tunnelling_percent_of_conductivity": 3}, "ground_state": {"method": "r²SCAN+rVV10", "program": "dft", "energy_above_hull_meV_per_atom": 53, "magnetic_order": "none"}, "notes_on_the_results": {"notes": ["The direction of the lowest principal value lies 2° from the normal to a and b.", "In r²SCAN+rVV10 the crystal has no gap, or one of under 0.1 eV. Heat that electrons carry, which is most of a good metal's, is left out, and so is their scattering of phonons. In our test, InAs, InSb and black phosphorus, whose calculated gaps are under 0.1 eV, came within 13% of their measured conductivities. Cu, TiC and θ-TaN came within 15% of the lattice's part in published calculations that have that scattering, but W was 4 times as high. Al was about 2 to 3.5 times as high as published even without it. TiN, HfN, TaC and NbC, which were checked for their high values, were 4 to 9 times as high as published lattice parts.", "The conductivity would be 5% higher without four-phonon scattering, and 6% lower in the relaxation-time approximation.", "Our own correction for the longest sound waves, which phono3py's mesh samples poorly, gives 10% of the conductivity.", "The grains' walls are taken to scatter every phonon. The conductivity in grains includes 0.10 W/(m K) of tunnelling, which was calculated again with the walls' scattering added to the modes' widths. The values by axis within one grain include tunnelling.", "By the fitted force constants, the lowest optical mode at Γ is 46 cm⁻¹, moving the atoms mostly along a, with 61% of its kinetic energy on Te, 26% on Se and 12% on Zr; and the lowest mode of the waves that double the cell, at q = (0, 0, 1/2), is 15 cm⁻¹, moving the atoms mostly along a, with 40% of its kinetic energy on Te, 27% on Zr and 24% on Se. Under 40 cm⁻¹ the fit can be off by tens of cm⁻¹, and can hide a weak instability. A mode can be low because its atoms are heavy, so these shares needn't show which atom is held most loosely.", "A separate calculation of its harmonic spectrum, by frozen waves, found no imaginary mode at its own wavevectors.", "The remaining notes are on the crystal's structure and ground state.", "The crystal's relaxation moved far from the starting structure.", "The ground state's bands, in r²SCAN+rVV10, touch or overlap only slightly, and that functional can close a real gap."]}, "run_times": {"this_property": ["Drawing of randomly displaced supercells: 1 s on 4 vCPUs (AMD EPYC).", "r²SCAN+rVV10 single point, 182 runs: from 10 s (24 atoms, 36 k-points) to 82 s (40 atoms, 48 k-points) on 16 vCPUs, summing to 95 min.", "phono3py and FourPhonon, phonon Boltzmann transport with three-phonon scattering and randomly sampled four-phonon processes, after a fit of force constants to given forces (8 atoms, 1,309 three-phonon q-points): 5.1 min on 16 vCPUs (Intel Xeon).", "Together these used 27 vCPU-hours."]}}